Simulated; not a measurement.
{"formula": "Fe3C", "space_group": "Pnma", "property": "the elastic constants, and the bulk, shear and Young's moduli", "method": {"name": "small strains, starting from the crystal as relaxed in OFR2", "program": "VASP 6.6.1", "run_in": "OFR2", "as_run": ["VASP strained the relaxed crystal, in OFR2."], "in_general": "The cell is strained slightly along each independent direction, its atoms are relaxed, and the elastic constants are read from the stresses, in the ground state's own method and magnetic order. The moduli are Hill's means for a dense polycrystal at 0 K. They say how a perfect crystal gives at first, and nothing of when it yields or breaks. Our DFT code, VASP or ABINIT gives the forces and stresses, and our own scripts fit the constants to them. Outside our DFT code they also relax the atoms, and they correct VASP's stress for its cutoff."}, "notes": ["VASP strained the relaxed crystal, in OFR2."], "structure": {"cell": {"a": 5.037, "b": 6.617, "c": 4.457}, "sites": [["Fe", "4c", 0.0329, 0.25, 0.1608], ["Fe", "8d", 0.1739, 0.0649, 0.669], ["C", "4c", 0.3755, 0.25, 0.9367]], "relaxed_in": "OFR2", "starting_structure": "a measured one from the Crystallography Open Database"}, "values": {"bulk_modulus_in_GPa": null, "shear_modulus_in_GPa": null, "Young's_modulus_in_GPa": null}, "notes_on_the_results": {"notes": ["Stiffness: no result. A strained cell's calculation didn't finish."]}, "run_times": {"this_calculation": ["The learned potential PET-OMat, finite-difference Hessian to precondition DFT's relaxation (16 atoms): 10 s on 4 vCPUs (AMD EPYC).", "VASP, OFR2 relaxation in a fixed cell for the elastic constants, unfinished (16 atoms, 1,404 k-points, spin-polarised): 5.0 h on 32 vCPUs (AMD EPYC).", "Together these used 160 vCPU-hours."]}}